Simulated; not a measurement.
{"formula": "Nb3Mo2Fe", "space_group": "Cmmm", "property": "magnetic ground state among collinear orders", "method": {"name": "r²SCAN", "program": "dft", "known_error": "On metals of V to Ni other than oxides and halides in our tests, it told rightly whether a magnet has a net moment or is an antiferromagnet in 82 of 96, made strong magnets' net moments 14% too large on average, and gave moments to 13 of 22 that have no magnetic order. Its competing phases and elements may have used any of our builds. Put on one zero, their energies agreed within 0.13 meV per atom in nine of ten, but about one magnetic run in fifty ended in another state."}, "notes": ["The moments are spins alone, and a site's is that within a sphere whose radius is about 0.4 of its atom's shortest bond.", "A label such as Nb1 counts that element's sites, in the structure's order.", "The polarisation is averaged over about 0.1 eV.", "Moments that are too large can reverse the polarisation's sign, as they do in iron.", "r²SCAN puts the magnetic metals Cr, Fe and Co too low in energy beside many of their compounds, so one that has been made can seem unstable, most of all where that element is among its competing phases.", "In our tests r²SCAN made most magnetic metals' net moments too large, a few by over half. A weak moment can be several times too large, and even a large one may not be real."], "caution": "Some of these results are doubtful; see the notes after them.", "structure": {"cell": {"a": 4.512, "b": 13.553, "c": 6.325}, "sites": [["Nb", "4k", 0, 0, 0.2509], ["Nb", "8n", 0, 0.3326, 0.2525], ["Mo", "2b", 0.5, 0, 0], ["Mo", "2c", 0.5, 0, 0.5], ["Mo", "4i", 0, 0.1674, 0], ["Fe", "4j", 0, 0.1671, 0.5]], "relaxed_in": "r²SCAN", "starting_structure": "a calculated one from the Alexandria database"}, "values": {"magnetic_order": "ferromagnetic", "kind_of_order_is_decided_in_this_method": true, "net_moment_μB_per_formula_unit": 1.33, "magnetisation_T": 0.16, "site_moments_μB": {"Nb1": -0.21, "Nb2": -0.27, "Mo1": 0.09, "Mo2": 0.19, "Mo3": 0.12, "Fe": 2.28}, "spin_polarisation_at_fermi_level_percent": 6, "list_of_orders": [{"order": "parallel spins", "energy_meV_per_magnetic_atom": 0}, {"order": "spins opposed in none of the Fe–Fe pairs at 3.18 Å, none at 4.53 Å and half at 6.33 Å", "energy_meV_per_magnetic_atom": 22}, {"order": "spins opposed in none of the Fe–Fe pairs at 3.18 Å, none at 4.53 Å and all at 6.33 Å", "energy_meV_per_magnetic_atom": 36}, {"order": "spins opposed in half of the Fe–Fe pairs at 3.18 Å, all at 4.53 Å and all at 6.33 Å", "energy_meV_per_magnetic_atom": 66}, {"order": "spins opposed in all of the Fe–Fe pairs at 3.18 Å, none at 4.53 Å and none at 6.33 Å", "energy_meV_per_magnetic_atom": 102}]}, "ground_state": {"method": "r²SCAN", "program": "dft", "energy_above_hull_meV_per_atom": 60}, "notes_on_the_results": {"notes": ["By their coarse meshes of k-points, the list's energies can be several meV off.", "The opposed moments on Nb are too small to count in the order's name, and over 0.5 μB they would make it ferrimagnetic.", "This is the lowest state found from 19 collinear starts. The list's distances and energies, per Fe, are from rougher runs with fewer k-points, on the structure relaxed from parallel spins. With the two compared states relaxed and with the full k-points, the best other state of short period (spins opposed in none of the pairs at 3.18 Å, none at 4.53 Å and all at 6.33 Å) lies 29 meV per Fe higher. An order that turns over less often, as with two layers up and two down, or unevenly, as with one spin in four, lies closer to parallel spins, at +15.8 meV per Fe with the full k-points, but isn't counted as the best other state. The list leaves out further states, from +70 up."]}}